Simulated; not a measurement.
{"formula": "VFe2Co", "space_group": "Fm-3m", "property": "relaxed structure and formation energy", "method": {"name": "r²SCAN", "program": "dft", "known_error": "On magnetic metals in our tests, it missed measured formation enthalpies by 0.08 eV per atom and volumes by 2% on average. Its competing phases and elements may have used any of our builds. Put on one zero, their energies agreed within 0.13 meV per atom in nine of ten, but about one magnetic run in fifty ended in another state."}, "notes": ["A learned potential took the relaxation's first steps, and DFT finished it. No distortion of lower symmetry was looked for, except any that an order of spins or orbitals brings, so the crystal may be unstable against one.", "The hull is built from a list of measured and predicted phases of these elements, in the same method. Most of those were relaxed by a learned potential and then loosely by DFT, which in a few left the potential's cell as it was.", "In our tests the cohesive energies of 22 transition metals missed by 0.4 eV per atom on average, and a compound carries its elements' errors in proportion.", "The states at the Fermi level are averaged over about 0.1 eV.", "The formation energy is relative to bcc V, ferromagnetic bcc Fe and ferromagnetic fcc Co (lower in r²SCAN than its usual form).", "Our list of phases has no other structure of this formula, so none was compared.", "r²SCAN puts the magnetic metals Cr, Fe and Co too low in energy beside many of their compounds, so one that has been made can seem unstable, most of all where that element is among its competing phases. In our tests, the formation energies of CoSb, Co₂P, Zr₂Co, HfCo₂, FeGe, FeSi and Cr₃Si lay about 0.1 to 0.2 eV per atom above measured ones, but those of Pt's alloys with Cr or Fe (CrPt₃, FePt, FePt₃ and Fe₃Pt) lay about as far below.", "r²SCAN can give a metal moments that are too large, or that the real one lacks, and can choose the wrong order."], "structure": {"cell": {"a": 5.781}, "sites": [["V", "4a", 0, 0, 0], ["Fe", "8c", 0.25, 0.25, 0.25], ["Co", "4b", 0.5, 0.5, 0.5]], "relaxed_in": "r²SCAN", "before_relaxation": {"source": "a calculated one from the Alexandria database", "space_group": "Fm-3m", "cell": {"a": 5.717}, "sites": [["V", "4a", 0, 0, 0], ["Fe", "8c", 0.25, 0.25, 0.25], ["Co", "4b", 0.5, 0.5, 0.5]]}}, "values": {"formation_energy_eV_per_atom": -0.128, "energy_above_hull_meV_per_atom": 43, "cohesive_energy_eV_per_atom": 4.81, "band_gap_eV": 0.0, "states_at_fermi_level_per_eV_per_atom": 0.61, "unenhanced_sommerfeld_coefficient_mJ_per_K2_per_mol_of_atoms": 1.44, "density_g_per_cm3": 7.62, "volume_Å3_per_atom": 12.08, "magnetic_order": "ferrimagnetic", "kind_of_order_is_decided_in_this_method": true, "net_moment_μB_per_formula_unit": 5.63, "dimensions_of_bonding": 3, "is_polar": false, "nearest_neighbours_Å": {"Fe–Co": 2.5, "V–Fe": 2.5}, "neighbours": {"V": "8 Fe at 2.50 Å and 6 Co at 2.89 Å", "Fe": "4 Co at 2.50 Å, 4 V at 2.50 Å and 6 Fe at 2.89 Å", "Co": "8 Fe at 2.50 Å and 6 V at 2.89 Å"}, "lowest_mixture_of_other_formulas": [{"formula": "FeCo", "space_group": "Pm-3m", "share_of_atoms": 0.429, "formation_energy_eV_per_atom": -0.219, "structure_is_from": "the Materials Project"}, {"formula": "VFe2", "space_group": "I4/mmm", "share_of_atoms": 0.429, "formation_energy_eV_per_atom": -0.127, "structure_is_by_analogy": true}, {"formula": "V3Co", "space_group": "Pm-3n", "share_of_atoms": 0.143, "formation_energy_eV_per_atom": -0.16, "structure_is_from": "the Materials Project"}], "energy_above_that_mixture_meV_per_atom": 43}, "run_times": {"relaxation_and_ground_state": ["The learned potential PET-OMat, first guess at the structure, which DFT may not use (4 atoms): 8 s on 4 vCPUs (AMD EPYC).", "r²SCAN single point (4 atoms, 6×6×6 k-mesh, spin-polarised): 8 s on 4 vCPUs (Intel Xeon).", "r²SCAN relaxation (4 atoms, 9×9×9 k-mesh, spin-polarised, 7 steps): 14 s on 4 vCPUs (Intel Xeon).", "r²SCAN relaxation, 2 runs (spin-polarised): 12 s (4 atoms, 16×16×16 k-mesh, 4 steps) and 20 s (8 atoms, 392 k-points, 10 steps) on 16 vCPUs (Intel Xeon).", "r²SCAN single point, 13 runs (light settings): from 6 s (4 atoms, 9×9×9 k-mesh, spin-polarised) to 36 s (8 atoms, 432 k-points, spin-polarised) on 4 vCPUs (Intel Xeon), summing to 3.2 min.", "r²SCAN single point (8 atoms, 924 k-points, spin-polarised): 16 s on 16 vCPUs (Intel Xeon).", "r²SCAN single point with band energies (4 atoms, 16×16×16 k-mesh, bands at 145 k-points, spin-polarised): 18 s on 4 vCPUs (Intel Xeon).", "Together these used 29 vCPU-minutes."]}}